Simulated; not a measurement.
{"formula": "Sc2Ti2N3", "space_group": "C2/m", "property": "optical response and colour of a metal", "method": {"name": "r²SCAN", "program": "dft", "known_error": "In our tests on 21 metals, its reflectance near 633 nm missed the measured one by 4 percentage points in the median, but by 19 to 28 in copper, TiN and AuAl₂, and in an earlier test by 38 in VN."}, "notes": ["The spectrum is that of independent particles, without local fields or spin–orbit coupling. The free electrons' damping isn't calculated, but taken as 0.1 eV. The transitions between bands are smeared by 0.1 eV, and their lifetimes, which would smooth peaks and dips, are left out.", "A reflectance is a flat surface's at normal incidence, and the colour is that of its mirror reflection in daylight. They and ε are means over polarisations. The film is free-standing and has that mean ε, and the sunlight is AM1.5G. The sphere is far smaller than the wavelength, and a value for a range is a mean over photon energy. The dip is the lowest clear local minimum from 390 to 750 nm, and its place is only rough.", "The lowest plasmon is taken as the first energy at which ε₁ rises through zero with an ε₂ under 2, or under 5 if that zero is sharp. The strongest peak of energy loss can lie far higher. Over 8 eV ε₁ often grazes zero, so the plasmon can be many eV wide, and another zero could have counted. Its energy hasn't been tested against measurement."], "values": {"unscreened_plasma_energy_of_free_electrons_eV": 2.65, "least_unscreened_plasma_energy_over_polarisations_eV": 2.19, "polarisation_of_plasmon_and_onset": "in the direction in which the crystal conducts best", "lowest_plasmon_eV": 13.57, "interband_onset_eV": null, "reflectance_percent": {"450 nm": 43, "550 nm": 48, "633 nm": 44, "650 nm": 43}, "permittivity_at_633_nm": {"ε1": 4.8, "ε2": 14}, "dip_in_reflectance": {"wavelength_nm": 700, "reflectance_percent": 41}, "interband_ε2": {"0.5 eV": 50, "0.75 eV": 33, "1 eV": 26, "1.25 eV": 23, "1.5 eV": 15, "2 eV": 15, "3 eV": 7.9, "5 eV": 5.8}, "colour_CIELAB": {"L*": 74, "a*": -5, "b*": 5, "C*": 7}, "sunlight_absorbed_by_an_opaque_piece_percent": 50, "daylight_through_a_10_nm_film_percent": 31, "width_of_hyperbolic_range_eV": 0.0, "absorption_of_a_small_sphere_in_water_um2_per_um3": {"400 to 700 nm": 21, "700 to 1350 nm": 8.0}, "mean_interband_ε2_from_800_to_2500_nm": 28}, "structure": {"cell": {"a": 10.532, "b": 3.128, "c": 5.279, "beta": 105.12}, "sites": [["Sc", "4i", 0.3814, 0, 0.143], ["Ti", "4i", 0.1427, 0, 0.3505], ["N", "2a", 0, 0, 0], ["N", "4i", 0.2488, 0, 0.7427]], "relaxed_in": "r²SCAN", "starting_structure": "a calculated one from the Alexandria database"}, "ground_state": {"method": "r²SCAN", "program": "dft", "energy_above_hull_meV_per_atom": 41, "magnetic_order": "none"}, "notes_on_the_results": {"notes": ["The free electrons' plasma energy is 2.65 eV (3.1 along b, 2.6 nearly perpendicular to the bc plane and 2.2 at 5° from c). The plasmon is given for light polarised in the direction in which the crystal conducts best. That polarisation's ε₁ first rises through zero at 1.63 eV, but with an ε₂ of 9.7 that is too damped to count as a plasmon. The lowest zero that is sharp, or has little loss, is the plasmon at 13.57 eV.", "Up to 8 eV, the mean ε₂ of the transitions between bands has local peaks of 16 at 2.1 eV and 7.5 at 6.0 eV. For light polarised in the direction in which the crystal conducts best, the ε₂ of the transitions between bands is already over 1 at 0.3 eV, the lowest energy that is looked at, so no onset is given. A clear window, in which it stays under 1 just above the plasmon, is looked for only where the plasmon lies under 5 eV.", "At 633 nm, depending on the polarisation, the reflectance runs from 41 to 47%, a contrast of 6 points.", "Between 0.5 and 5 eV, a small sphere of it in water absorbs with its most prominent peak at 1.64 eV, where its cross-section for each volume is 13 μm² per μm³ and ε is 0.30 + 9.5i for the polarisation that absorbs most. By 5 eV that cross-section has risen further, to 36. The sphere's plasmon needs ε₁ near −3.5 and a small ε₂.", "From 6.01 eV to 8 eV, the highest that is looked at, ε₁ is negative for one polarisation and positive for another, and that is the widest of several such stretches. But to count as hyperbolic it has to be larger in size than ε₂ in both, and no such range is 0.05 eV wide. Within that stretch it comes nearest at 6.20 eV, where ε is −1.0 + 6.6i along b and 2.2 + 6.3i at 11° from c."]}, "run_times": {"this_property": ["r²SCAN single point with independent-particle optics (7 atoms, 768 k-points, 48 empty bands): 83 min on 4 vCPUs (AMD EPYC)."]}}